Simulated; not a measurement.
{"formula": "Na3VB6O13", "space_group": "P2_12_12_1", "property": "relaxed structure and ground state", "method": {"name": "HSEsol", "program": "dft", "in_general": "The crystal is relaxed with density functional theory in a plane-wave PAW code, using HSEsol, a hybrid of PBEsol with a quarter of exact exchange at short range, with spin. DFT starts from a learned potential's guess (PET-MAD or PET-OMat) where that lies near the starting structure, and from the starting structure too where the guess goes far. A few collinear magnetic orders are tried wherever a moment survives, and the relaxation keeps the starting symmetry unless such an order lowers it. All this is at 0 K, for perfectly ordered crystals, without zero-point energy, spin–orbit coupling, a Hubbard U or long-range dispersion forces. Here r²SCAN relaxes each crystal first and searches its magnetic orders. HSEsol then relaxes it again on a coarser k-mesh, and its energy is corrected to the usual mesh by the change that r²SCAN shows between the two. In HSE06, where we tested it, that leaves an error of about 2 meV per atom in an insulator, and up to 20 in a metal. Where both functionals give a crystal no moments and a gap of over 0.15 eV, and r²SCAN shows that the coarser mesh displaces its structure, that is corrected in the same way.", "caveats": ["HSEsol keeps HSE06's screening length, which HSE06's authors chose partly by its agreement with 13 solids' measured band gaps, and this crystal may have been among them."]}, "structure": {"cell": {"a": 7.631, "b": 10.154, "c": 12.493}, "sites": [["Na", "4a", 0.1298, 0.0043, 0.0218], ["Na", "4a", 0.232, 0.2926, 0.2624], ["Na", "4a", 0.2387, 0.7276, 0.2606], ["V", "4a", 0.0495, 0.9861, 0.7454], ["B", "4a", 0.0288, 0.6296, 0.0765], ["B", "4a", 0.0298, 0.3712, 0.0759], ["B", "4a", 0.0965, 0.0016, 0.2759], ["B", "4a", 0.2001, 0.275, 0.5058], ["B", "4a", 0.2038, 0.7252, 0.5036], ["B", "4a", 0.2211, 0.502, 0.942], ["O", "4a", 0.0227, 0.839, 0.7936], ["O", "4a", 0.0337, 0.1175, 0.3134], ["O", "4a", 0.0413, 0.0885, 0.8449], ["O", "4a", 0.037, 0.8853, 0.3152], ["O", "4a", 0.1103, 0.8382, 0.4962], ["O", "4a", 0.1062, 0.5004, 0.04], ["O", "4a", 0.1168, 0.1587, 0.4923], ["O", "4a", 0.1184, 0.5206, 0.845], ["O", "4a", 0.1589, 0.3866, 0.4495], ["O", "4a", 0.1631, 0.7274, 0.0756], ["O", "4a", 0.1671, 0.2751, 0.0787], ["O", "4a", 0.1811, 0.6205, 0.4358], ["O", "4a", 0.225, 0.0011, 0.1991]], "relaxed_in": "HSEsol", "starting_structure": "a measured one from the Crystallography Open Database", "before_relaxation": {"space_group": "P2_12_12_1", "cell": {"a": 7.736, "b": 10.188, "c": 12.57}, "sites": [["Na", "4a", 0.1306, 0.0018, 0.0246], ["Na", "4a", 0.2315, 0.2884, 0.2622], ["Na", "4a", 0.236, 0.721, 0.2615], ["V", "4a", 0.0479, 0.9927, 0.7483], ["B", "4a", 0.0315, 0.6298, 0.0751], ["B", "4a", 0.0324, 0.3701, 0.0746], ["B", "4a", 0.096, 0.0005, 0.2776], ["B", "4a", 0.1987, 0.2742, 0.5053], ["B", "4a", 0.1994, 0.726, 0.5051], ["B", "4a", 0.225, 0.5015, 0.9411], ["O", "4a", 0.0269, 0.8519, 0.8116], ["O", "4a", 0.0315, 0.117, 0.3147], ["O", "4a", 0.0365, 0.1083, 0.8386], ["O", "4a", 0.0358, 0.884, 0.3163], ["O", "4a", 0.108, 0.8393, 0.4981], ["O", "4a", 0.11, 0.4998, 0.0392], ["O", "4a", 0.1118, 0.1585, 0.4954], ["O", "4a", 0.124, 0.5103, 0.8428], ["O", "4a", 0.1614, 0.3841, 0.4459], ["O", "4a", 0.1652, 0.7283, 0.0754], ["O", "4a", 0.1669, 0.2728, 0.077], ["O", "4a", 0.1709, 0.6195, 0.4392], ["O", "4a", 0.2247, 0.0007, 0.2017]]}}, "values": {"volume_Å3_per_atom": 10.52, "density_g_per_cm3": 2.69, "formation_energy_eV_per_atom": -2.523, "band_gap_eV": 5.38, "least_direct_gap_eV": 5.38, "magnetic_order": "none"}, "measured": ["The calculation began from the structure of COD 4502270 (Fan et al., Crystal Growth & Design, 2009, doi:10.1021/cg900877h)."], "notes_on_the_results": {"notes": ["Relaxed Na₃VB₆O₁₃: space group P2_12_12_1, 92 atoms in the primitive cell, 10.52 Å³ per atom, 2.69 g/cm³", "Neighbours: Na1 has 8 O at 2.33 to 2.90 Å [1 more O at 3.41 Å]. Na2 has 7 O (6 at 2.33 to 2.59 and 1 at 2.97 Å) [1 more O at 3.06 Å]. Na3 has 8 O at 2.32 to 2.94 Å [1 more O at 3.30 Å]. V has 4 O (2 at 1.62, 1 at 1.74 and 1 at 1.82 Å) [VO₄ tetrahedron, uneven bonds, angles 104 to 118°]. B1, B2 and B6 have 4 O at 1.43 to 1.51 Å. B3, B4 and B5 have 3 O at 1.35 to 1.37 Å. O1 has 1 V at 1.62 Å and 2 Na at 2.33 and 2.37 Å. O2, O4, O9 and O12 have 2 B at 1.35 to 1.46 Å (121 to 124° apart) and 2 Na at 2.32 to 2.70 Å. O3 has 1 V at 1.62 Å and 3 Na (1 at 2.46, 1 at 2.72 and 1 at 2.97 Å). O5 and O7 have 2 B at 1.35 to 1.44 Å (128 to 129° apart) and 1 Na at 2.57 Å. O6 has 3 B (1 at 1.50 and 2 at 1.51 Å). O8 and O13 have 1 B at 1.37 to 1.46 Å, 1 V at 1.74 to 1.82 Å (B–O–V 117 to 155°) and 2 Na (1 at 2.33 to 2.44 and 1 at 2.88 to 2.94 Å). O10 and O11 have 2 B at 1.36 to 1.43 Å (121 to 123° apart) and 2 Na (1 at 2.35 to 2.38 and 1 at 2.85 to 2.90 Å). The shortest Na–B distance is 2.91 Å, Na–V 3.22 Å and Na–Na 3.66 Å.", "DFT ends in this structure both from the starting structure and from a learned potential's guess. Those two relaxations were in r²SCAN, from whose result HSEsol went on.", "Formation energy: −2.523 eV per atom, from bcc Na (space group Im-3m), bcc V (space group Im-3m, ferromagnetic in the lowest state that our search found in HSEsol, unlike the real metal), α-rhombohedral B (space group R-3m) and O₂ molecules.", "Magnetism: no moments.", "r²SCAN had relaxed the crystal to 10.56 Å³ per atom.", "Band gap (HSEsol): 5.38 eV, direct, at Γ. On this structure r²SCAN's gap is 4.08 eV, and direct."]}, "run_times": {"this_calculation": ["The learned potential PET-OMat, first guess at the structure, which DFT may not use (92 atoms): 46 s on 4 vCPUs (AMD EPYC).", "r²SCAN single point, 4 runs (92 atoms): from 39 s (12 k-points, spin-polarised) to 2.5 min (54 k-points) on 16 vCPUs, summing to 4.8 min.", "r²SCAN single point (92 atoms, 4 k-points): 34 s on 4 vCPUs (Intel Xeon).", "r²SCAN relaxation, 2 runs (92 atoms): 25 s (8 k-points, 6 steps) and 47 s (12 k-points, 8 steps) on 16 vCPUs (AMD EPYC).", "HSEsol relaxation (92 atoms, 4 k-points, 11 steps): 33 min on 32 vCPUs (Intel Xeon).", "r²SCAN single point with band energies, 2 runs (92 atoms, 12 k-points): 70 s (bands at 4 k-points) and 4.3 min (bands at 45 k-points) on 16 vCPUs (Intel Xeon).", "HSEsol single point (92 atoms, 8 k-points): 9.0 min on 32 vCPUs (Intel Xeon).", "Together these used 25 vCPU-hours."]}}